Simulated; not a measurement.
{"formula": "ZnCr5S8", "space_group": "I-4m2", "property": "effective masses", "method": {"name": "r²SCAN without spin–orbit coupling or phonons, as the bare bands' conductivity masses, averaged over each edge's carriers at 300 K", "program": "The DFT code and BoltzTraP2 26.3.1", "known_error": "We have no test on magnets, whose masses depend strongly on the functional."}, "notes": ["A carrier's mass is the harmonic mean over directions.", "The distance to the next band is the least at one k-point, among the states within 0.1 eV of the edge.", "A density-of-states mass is that of one band with both spins which would hold as many carriers.", "Spin–orbit coupling splits a degenerate valence top, and can make the holes' density-of-states mass lighter.", "The moments are held in their order, which a real crystal may have lost at 300 K. Another order, even of nearly the same energy, can halve or double a heavy mass.", "Coordinates of k are in the reciprocal axes of the conventional cell.", "The remaining notes are on the crystal's structure and ground state.", "r²SCAN can choose the wrong magnetic order, or give one to a crystal that really has none."], "caution": "Some of these results are doubtful; see the notes after them.", "structure": {"cell": {"a": 7.228, "c": 9.652}, "sites": [["Zn", "2a", 0, 0, 0], ["Cr", "2c", 0, 0.5, 0.25], ["Cr", "8i", 0.2506, 0, 0.3755], ["S", "8i", 0.2195, 0, 0.6263], ["S", "8i", 0.2746, 0, 0.1282]], "relaxed_in": "r²SCAN", "starting_structure": "a calculated one from the Alexandria database"}, "values": {"electron_mass_mₑ": 1.3, "electron_masses_by_direction_mₑ": {"in the ab plane": 2.2, "along c": 0.7}, "electron_density_of_states_mass_mₑ": 0.8, "effective_density_of_conduction_states_at_300_K_per_cm3": 1.8e+19, "conduction_bottom_at": "zone-boundary point k = (0, 0, 1)", "distance_to_the_next_conduction_band_of_its_spin_eV": 0.75, "distance_to_the_conduction_bottom_of_the_other_spin_eV": 0.57, "hole_mass_mₑ": 2.1, "hole_masses_by_direction_mₑ": {"in the ab plane": 1.6, "along c": 5.2}, "hole_density_of_states_mass_mₑ": 3.0, "effective_density_of_valence_states_at_300_K_per_cm3": 1.3e+20, "valence_top_at": "Γ", "distance_to_the_next_valence_band_of_its_spin_eV": 0.0, "distance_to_the_valence_top_of_the_other_spin_eV": 1.12}, "ground_state": {"method": "r²SCAN", "program": "dft", "energy_above_hull_meV_per_atom": 19, "magnetic_order": "ferromagnetic"}, "notes_on_the_results": {"notes": ["Two bands of one spin meet at the valence top.", "The gap of these bands, 0.12 eV, is well under HSE06's, 1.07, but HSE06 can overstate the gaps of such compounds, so either may be the nearer.", "The real crystal may be a metal, without these band edges.", "The remaining notes are on the crystal's structure and ground state.", "The crystal's relaxation began in space group F-43m with 14 atoms in the primitive cell, and didn't keep that symmetry.", "The gap depends on the magnetic order: on the k-points of the final runs in r²SCAN, an order with opposed spins at +6.9 meV per Cr has a gap about 0.5 eV wider than the given order's.", "Calculated moments can open a gap as narrow as this crystal's in one that is really a metal, as r²SCAN's do in TaSe₂, though a real gap may also be wider."]}, "run_times": {"this_property": ["r²SCAN single point with band energies, 5 runs (14 atoms, 144 k-points, spin-polarised): from 16 s (bands at 27 k-points) to 62 s (bands at 320 k-points) on 16 vCPUs (AMD EPYC), summing to 3.6 min.", "r²SCAN single point with band energies, 2 runs (14 atoms, 144 k-points, spin-polarised): 28 s (bands at 1 k-point) and 30 s (bands at 7 k-points) on 4 vCPUs (AMD EPYC).", "BoltzTraP2, band interpolation and Boltzmann transport (14 atoms, 3 bands, 332 irreducible k-points): 7 s on 4 vCPUs (AMD EPYC).", "Together these used 61 vCPU-minutes."]}}